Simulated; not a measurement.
{"formula": "Pt7Cu", "space_group": "Fm-3m", "property": "phonon-limited electrical resistivity", "method": {"name": "Harmonic phonons and their coupling to the electrons by linear response in PBEsol, with spin–orbit coupling, and then the Boltzmann equation, whose result our own script scales to the converged plasma energy", "program": "dft", "known_error": "In our tests on 16 heavy metals it gave 0.6 to 1.3 times the measured resistivities, and typically 0.85 times."}, "notes": ["The mesh of phonons stands for a supercell 13 Å wide. The electrons' smearing of 0.4 eV, with which the phonons were calculated, can hide a weak charge-density wave. For the sums over the Fermi surface, the phonons and their coupling were interpolated onto a much denser mesh.", "The wire is a square one along an edge of the cubic cell, whose walls scatter every electron diffusely. Wires in other directions may differ: in our two tests on cubic metals, they gave up to 7% more in NiAl, and about twice as much in ReO₃.", "In our tests on 19 superconductors, which were without spin–orbit coupling, λ in PBEsol missed the value inferred from experiment by a factor of 1.4 on average.", "It's in PBEsol since we don't run r²SCAN's linear response with spin–orbit coupling."], "caution": "Some of these results are doubtful; see the notes after them.", "values": {"resistivity_300K_microohm_cm": 12, "resistivity_rise_300K_percent_per_K": 0.35, "resistivity_77K_microohm_cm": 2.2, "resistivity_of_8nm_wire_along_best_of_three_axes_300K_microohm_cm": 20, "current_weighted_mean_free_path_300K_nm": 6.2, "drude_lifetime_300K_fs": 11, "electronic_thermal_conductivity_by_wiedemann_franz_300K_W_per_m_K": 63, "plasma_energy_eV": 6.2, "root_mean_square_fermi_speed_1e6_m_per_s": 0.42, "states_of_both_spins_at_fermi_level_per_eV_per_atom": 1.23, "electron_phonon_coupling_lambda": 0.39, "transport_electron_phonon_coupling": 0.39, "phonon_energy_below_which_half_of_the_transport_coupling_lies_meV": 13, "phonon_energy_below_which_half_of_the_resistivity_at_77K_lies_meV": 12}, "structure": {"cell": {"a": 7.806}, "sites": [["Pt", "4a", 0, 0, 0], ["Pt", "24d", 0, 0.25, 0.25], ["Cu", "4b", 0.5, 0.5, 0.5]], "relaxed_in": "r²SCAN", "starting_structure": "a measured one from the Crystallography Open Database"}, "ground_state": {"method": "r²SCAN", "program": "dft", "energy_above_hull_meV_per_atom": 0, "magnetic_order": "none"}, "notes_on_the_results": {"notes": ["The values aren't for the structure given, but for the one to which it relaxes again in PBEsol without spin–orbit coupling, where its volume is 1.7% smaller.", "The density of states is averaged over much less than 0.1 eV, and a mean over that range differs from it.", "In μΩ cm, the resistivity is 1207 times the transport coupling, λ_tr, over the square of the plasma energy in eV, times 0.97 for how fully 300 K excites the phonons, and times 0.96 for the rest: the current favours the states that scatter least, and the bands change within kT of the Fermi level. The rise with temperature and the value at 77 K are by Ziman's formula, which at 77 K lay 10 to 80% above the full Boltzmann equation in our tests.", "The mean free path isn't scaled to the converged plasma energy, and its convergence with the mesh for the Fermi surface wasn't checked. With an eighth of the points on the mesh for the Fermi surface, the resistivity comes out 3% higher, and the wire's differs by 5%. The full mesh's density of states is within 3% of the converged one. The phonons' own mesh wasn't refined. At q = (0.5, 0.5, 0.5) in the reciprocal axes of the cell that is given, where a distortion would double the primitive cell, the phonons are merely interpolated, so an instability there could be missed."]}, "run_times": {"this_property": ["PBEsol single point, 2 runs (8 atoms): 5 s (4×4×4 k-mesh) and 5 s (9×9×9 k-mesh) on 4 vCPUs.", "PBEsol relaxation (8 atoms, 7×7×7 k-mesh, 5 steps): 6 s on 4 vCPUs (AMD EPYC 9R45).", "PBEsol+SOC DFPT electron–phonon coupling with its ground state, Boltzmann resistivity and Eliashberg equations (8 atoms, 128 k-points, 16-point q-mesh, 3,456-point fine k- and q-mesh): 4.4 h on 60 vCPUs (Intel Xeon).", "Together these used 264 vCPU-hours."]}}